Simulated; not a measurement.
{"formula": "Ni2MnIn", "space_group": "Fm-3m", "property": "relaxed structure and ground state", "method": {"name": "revPBE", "program": "dft", "in_general": "The crystal is relaxed with density functional theory in a plane-wave PAW code, using revPBE, a GGA functional, with spin. DFT starts from a learned potential's guess (PET-MAD or PET-OMat) where that lies near the starting structure, and from the starting structure too where the guess goes far. A few collinear magnetic orders are tried wherever a moment survives, and the relaxation keeps the starting symmetry unless such an order lowers it. All this is at 0 K, for perfectly ordered crystals, without zero-point energy, spin–orbit coupling, a Hubbard U or long-range dispersion forces."}, "values": {"volume_Å3_per_atom": 14.26, "density_g_per_cm3": 8.36, "formation_energy_eV_per_atom": -0.096, "band_gap_eV": 0.0, "magnetic_order": "ferromagnetic", "net_spin_moment_μB_per_formula_unit": 4.33, "largest_atomic_spin_moment_μB": 3.62}, "structure": {"cell": {"a": 6.11}, "sites": [["Ni", "8c", 0.25, 0.25, 0.25], ["Mn", "4a", 0, 0, 0], ["In", "4b", 0.5, 0.5, 0.5]], "relaxed_in": "revPBE", "starting_structure": "a measured one from the Crystallography Open Database", "before_relaxation": {"space_group": "Fm-3m", "cell": {"a": 6.075}, "sites": [["Ni", "8c", 0.25, 0.25, 0.25], ["Mn", "4a", 0, 0, 0], ["In", "4b", 0.5, 0.5, 0.5]]}}, "measured": ["Measured at an unlisted temperature: a = 6.075 Å (Buschow et al., Journal of Magnetism and Magnetic Materials 38, 1, 1983; COD 1537968). The relaxed volume is 1.7% larger."], "notes_on_the_results": {"notes": ["Relaxed Ni₂MnIn: space group Fm-3m, 4 atoms in the primitive cell, 14.26 Å³ per atom, 8.36 g/cm³", "Neighbours: Ni has 4 Mn at 2.65 Å, 4 In at 2.65 Å and 6 Ni at 3.06 Å. Mn has 8 Ni at 2.65 Å and 6 In at 3.06 Å. In has 8 Ni at 2.65 Å and 6 Mn at 3.06 Å.", "Formation energy: −0.096 eV per atom, from ferromagnetic fcc Ni (space group Fm-3m), α-Mn (space group I-43m, taken as ferrimagnetic, unlike the real metal) and tetragonal In (space group I4/mmm).", "Magnetism: ferromagnetic, with a net moment of 4.33 μB per formula unit (μ₀M = 0.886 T). The moments within atomic spheres, whose radii are about 0.4 of each atom's shortest bond and so grow with it, are Ni 0.35, Mn 3.62 μB.", "This is the lowest state found from six collinear starts. On the structure relaxed from parallel spins, rougher runs with fewer k-points give the states these energies in meV per Mn, by the share of Mn–Mn pairs that are opposed: parallel, 0; 1/4 at 4.32 Å and half at 6.11 Å, +39; half at 4.32 Å and all at 6.11 Å, +48; 2/3 at 4.32 Å and 1/3 at 6.11 Å, +49. With each relaxed and with the full k-points, the best other state of short period lies 53 meV per Mn higher. An order that turns over less often, as with two layers up and two down, or unevenly, as with one spin in four, lies closer to parallel spins, at +39 meV per Mn in the rougher runs, but isn't counted as the best other state. The list leaves out further states, from +76 up.", "Band gap (revPBE): none, so it is a metal. The density of states at the Fermi level, averaged over about 0.1 eV, is 0.70 per eV per atom. Its spin polarisation is 35%, in favour of the minority spin."]}, "run_times": {"this_calculation": ["revPBE single point, 7 runs (spin-polarised): from 4 s (4 atoms, 6×6×6 k-mesh) to 18 s (16 atoms, 128 k-points, light settings) on 4 vCPUs, summing to 78 s.", "revPBE relaxation, 2 runs (4 atoms, spin-polarised): 8 s (9×9×9 k-mesh, 5 steps) and 13 s (15×15×15 k-mesh, 2 steps) on 4 vCPUs (AMD EPYC).", "revPBE relaxation (8 atoms, 864 k-points, spin-polarised, 5 steps): 9 s on 16 vCPUs (AMD EPYC).", "revPBE single point (4 atoms, 8×8×8 k-mesh, spin-polarised, light settings): 5 s on 4 vCPUs (AMD EPYC).", "revPBE single point with band energies (4 atoms, 15×15×15 k-mesh, bands at 132 k-points, spin-polarised): 15 s on 4 vCPUs (Intel Xeon).", "Together these used 10 vCPU-minutes."]}}